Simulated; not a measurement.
{"title": "CH₃* + H* → CH₄(g), at neighbouring atoms of two dimers in one row (Si–CH₃ and Si–H) on otherwise H-covered Si(001)-2×1", "sort": "recombinative desorption", "process": "epitaxy on Si from the vapour, or its doping, pretreatment or contamination", "equation": "CH₃* + H* → CH₄(g)", "surface": "H-covered Si(001)-2×1: rows of dimers, eight to a cell. Each dangling bond bears H, except at the reacting site. The site is neighbouring atoms of two dimers in one row (Si and Si), of which the first bears CH₃ and the second H. In the equation, * marks a group on the surface.", "series": [{"series": "recombinative desorption, as the reaction changes (crystal: Si; face: (001)-2×1; cover of the other sites: H; site: neighbouring atoms of two dimers in one row)", "what_changes": "the reaction", "here": "CH₃* + H* → CH₄(g), at neighbouring atoms of two dimers in one row (Si–CH₃ and Si–H)"}, {"series": "recombinative desorption, as the site changes (reaction: CH₃* + H* → CH₄(g); crystal: Si; face: (001)-2×1; cover of the other sites: H)", "what_changes": "the site", "here": "at neighbouring atoms of two dimers in one row (Si–CH₃ and Si–H)"}, {"series": "recombinative desorption, as the cover of the other sites changes (reaction: CH₃* + H* → CH₄(g); crystal: Si; face: (001)-2×1; at neighbouring atoms of two dimers in one row (Si–CH₃ and Si–H))", "what_changes": "the cover of the other sites", "here": "H"}, {"series": "recombinative desorption, as the crystal changes (reaction: CH₃* + H* → CH₄(g); face: (001)-2×1; cover of the other sites: H; site: neighbouring atoms of two dimers in one row)", "what_changes": "the crystal", "here": "Si, at neighbouring atoms of two dimers in one row (Si–CH₃ and Si–H)"}, {"series": "recombinative desorption, as the site's atoms change (reaction: CH₃* + H* → CH₄(g); crystal: Si; face: (001)-2×1; cover of the other sites: H; site: neighbouring atoms of two dimers in one row)", "what_changes": "the site's atoms", "here": "at neighbouring atoms of two dimers in one row (Si–CH₃ and Si–H)"}], "method": {"slab": "The slab has 7 atomic layers, and was built at the bulk's r²SCAN+rVV10 lattice constants. Its lowest two layers are held, as is the underside's ending of H. The top's reconstruction and cover were chosen, and weren't tested against others. For this record DFT relaxed all but the 64 held atoms of the slab's 163 (Si₁₁₂CH₅₀), in a periodic cell of 15.37 by 15.37 Å at 90° (2.36 nm²) that is 25 Å high.", "dft": "Plane-wave PAW DFT in our DFT code, with a cutoff of 510 eV (around which the plane waves fade out), the single k-point (0.25, 0.25), Gaussian smearing of 0.02 eV and a dipole correction. Each gas is one molecule in a box, at the same cutoff. Structures were converged on r²SCAN+rVV10's own forces, to 0.03 eV/Å unless a doubt says otherwise, by our optimiser, in which a learned potential only chooses the next point. Each energy is then a single point with a search for lower electronic states, magnetic ones included. The values in HSE06-D3(BJ), rev-vdW-DF2, RPBE and ωB97M-V are such single points on r²SCAN+rVV10's structures, and not those methods' own minima or saddles. RPBE has no dispersion term, so can put a state that dispersion binds, as it does a large adsorbed molecule, far too high.", "search": "Paths were searched with the potential PET-MAD (PET-MAD-S 1.6, learned from r²SCAN without spin), with D3(BJ) added. From 1 choice of reacting atoms it relaxed 95 poses with the bonds half made, tried to climb from 1 of them to saddles, and drove the bonds from 10 other starts, and found 11 paths, repeats included. One of the lowest paths was then tried in DFT. Each saddle has a negative curvature in DFT, and was followed down on both sides. A lower path, or another reaction altogether, may exist.", "clusters": "A value “on a cluster” is the slab's in ωB97M-V, plus the named method's less ωB97M-V's on CH18Si9, which is cut from each structure around the reacting atoms, with H on its 12 cut bonds. A gas is its own cluster. Those runs are our DFT code's, all-electron and scalar-relativistic, with the functionals in x2c-TZVPPall with added diffuse functions, and with no counterpoise correction. CCSD(T) is on restricted Hartree–Fock orbitals, with a frozen core and frozen natural orbitals, in x2c-TZVPPall, and MP2 adds the step to x2c-QZVPPall with diffuse functions, without extrapolating. Whatever the cluster leaves out, such as most of a molecule's binding by dispersion, stays the hybrid's. As a test of the cut, the change from r²SCAN+rVV10 to ωB97M-V in the barrier differs by 0.03 eV between cluster and slab, or 1% of that value.", "zero_point_terms": "They are harmonic, from the vibrations of 14 atoms at and around the reacting bonds, with all the others held. Each is for r²SCAN+rVV10's own states, and needn't suit a method whose value is between others."}, "known_errors": ["This sort of step missed our check against measurements. Against 6 measured barriers to the desorption of H₂ from Si, Ge and diamond, and of HCl and HBr from Ge, with zero-point terms added and the lowest of our mechanisms for each, r²SCAN+rVV10 was off by 0.33 eV on average (15% of their mean size), and too high in 4. On the same structures the error was 0.34 eV (15%) in HSE06-D3(BJ), 0.43 eV (19%) in rev-vdW-DF2, 0.49 eV (21%) in RPBE. Of 8 differences over 0.3 eV between those cases, r²SCAN+rVV10 had the right sign in 8, and was off by 0.63 eV (39%) on average. Most of the references rest on desorption peaks with an assumed prefactor, and are uncertain by about 15%. The largest misses, on diamond, are each for one mechanism. ", "In 94 random steps of this kind, a second search with two to four times the tries found a path more than 0.1 eV lower, or one with no barrier, in 6, where barriers averaged 1.0 eV. Six slower ones hadn't ended, and neither search can find a mechanism that wasn't among its routes.", "On our structures, mostly of non-metals, VASP's single points repeated 133 of r²SCAN+rVV10's barriers to 0.008 eV on average (1% of their mean size), and 159 reaction energies to 0.012 eV (1%). A finer k-mesh moved such values by under 0.01 eV on average (under 1%), and by 0.17 eV at most.", "Energies are electronic ones, extrapolated to no smearing, with no zero-point, thermal or entropy terms and no spin–orbit coupling. They hold for this slab and coverage, and the slab's size wasn't varied for this case."], "doubts": ["Some of these results are doubtful; see the notes after them."], "reacting_bonds": {"site_and_mechanism": "the two groups join and leave", "bonds_to_form": ["C160–H159"], "bonds_to_break": ["Si11–C160", "Si15–H159"]}, "outcome": "One saddle was found on the path.", "values": [{"quantity": "barrier", "definition": "The energy of the saddle less that of the surface before the step.", "eV": {"r²SCAN+rVV10": 3.09, "CCSD(T) on a cluster": 3.44, "HSE06-D3(BJ)": 3.09, "rev-vdW-DF2": 2.88, "RPBE": 2.92, "ωB97M-V": 3.44}, "agreement": "The slab's 4 methods with dispersion span 0.56 eV, or 18% of r²SCAN+rVV10's value.", "zero_point_term_to_add_eV": {"r²SCAN+rVV10": -0.12}}, {"quantity": "reverse barrier", "definition": "The energy of the saddle less that of the path's end.", "eV": {"r²SCAN+rVV10": 1.11, "CCSD(T) on a cluster": null, "HSE06-D3(BJ)": 1.12, "rev-vdW-DF2": 0.93, "RPBE": 1.15, "ωB97M-V": 1.08}, "agreement": "The slab's 4 methods with dispersion span 0.19 eV, or 17% of r²SCAN+rVV10's value.", "zero_point_term_to_add_eV": {"r²SCAN+rVV10": -0.13}}, {"quantity": "reaction energy", "definition": "The energy of the products apart less that of the surface before the step. It's negative where the step releases energy. The surface after is the lowest of 3 relaxed forms.", "eV": {"r²SCAN+rVV10": 2.08, "CCSD(T) on a cluster": null, "HSE06-D3(BJ)": 2.1, "rev-vdW-DF2": 2.06, "RPBE": 1.7, "ωB97M-V": 2.48}, "agreement": "The slab's 4 methods with dispersion agree on the sign, and span 0.42 eV, or 20% of r²SCAN+rVV10's value. RPBE, without dispersion, has the same sign as r²SCAN+rVV10.", "zero_point_term_to_add_eV": {"r²SCAN+rVV10": 0.0}}, {"quantity": "reaction energy before anything leaves", "definition": "The energy of the path's end less that of the surface before the step.", "eV": {"r²SCAN+rVV10": 1.98, "CCSD(T) on a cluster": null, "HSE06-D3(BJ)": 1.97, "rev-vdW-DF2": 1.95, "RPBE": 1.77, "ωB97M-V": 2.36}, "agreement": "The slab's 4 methods with dispersion agree on the sign, and span 0.41 eV, or 21% of r²SCAN+rVV10's value. RPBE, without dispersion, has the same sign as r²SCAN+rVV10.", "zero_point_term_to_add_eV": {"r²SCAN+rVV10": 0.01}}, {"quantity": "desorption energy of what leaves", "definition": "The energy of the products apart less that of the path's end. It includes the surface's relaxation afterwards, and no barrier to it was searched for.", "eV": {"r²SCAN+rVV10": 0.11, "CCSD(T) on a cluster": null, "HSE06-D3(BJ)": 0.14, "rev-vdW-DF2": 0.11, "RPBE": -0.07, "ωB97M-V": 0.12}, "agreement": "The slab's 4 methods with dispersion agree on the sign, and span 0.03 eV, or 27% of r²SCAN+rVV10's value. RPBE, without dispersion, has the opposite sign to r²SCAN+rVV10.", "zero_point_term_to_add_eV": {"r²SCAN+rVV10": -0.01}}], "rate_constants": {"about": "log₁₀ of rates in s⁻¹ over one saddle at one site, by harmonic transition-state theory. Each takes its method's energies, and r²SCAN+rVV10's quantum vibrations of the atoms that the zero-point terms cover, with those under 50 cm⁻¹ raised to that. The spread is that of the methods with dispersion. It isn't the whole error, since tunnelling, other paths, anharmonic motion and the other atoms' entropy are left out. None is given where a barrier is too low for the theory, or from a molecule that the method binds by under 3kT. They haven't been checked against measurements, and aren't rates of growth or etching.", "tables": [{"of": "From the surface before the step over the saddle.", "rates": [{"celsius": 400, "log10_per_second": {"r²SCAN+rVV10": -9.2, "CCSD(T) on a cluster": -11.8, "HSE06-D3(BJ)": -9.2, "rev-vdW-DF2": -7.7, "RPBE": -8.0, "ωB97M-V": -11.9}, "spread_in_decades": 4.2}, {"celsius": 600, "log10_per_second": {"r²SCAN+rVV10": -4.1, "CCSD(T) on a cluster": -6.1, "HSE06-D3(BJ)": -4.1, "rev-vdW-DF2": -2.9, "RPBE": -3.1, "ωB97M-V": -6.1}, "spread_in_decades": 3.2}, {"celsius": 800, "log10_per_second": {"r²SCAN+rVV10": -0.8, "CCSD(T) on a cluster": -2.4, "HSE06-D3(BJ)": -0.8, "rev-vdW-DF2": 0.2, "RPBE": 0.0, "ωB97M-V": -2.5}, "spread_in_decades": 2.7}, {"celsius": 1000, "log10_per_second": {"r²SCAN+rVV10": 1.4, "CCSD(T) on a cluster": 0.1, "HSE06-D3(BJ)": 1.4, "rev-vdW-DF2": 2.3, "RPBE": 2.1, "ωB97M-V": 0.0}, "spread_in_decades": 2.3}]}]}, "notes": ["CCSD(T) on a cluster gave no energy for the path's end and the surface after the step. A closed shell or a doublet on the cluster can't stand for the slab's spin."], "states": {"about": "All of these are r²SCAN+rVV10's, unless a key names another method. An atom's number is its place in the cell, and a bonded neighbour is any atom within about 1.3 times the sum of the covalent radii, which at a saddle can be a mere contact. Energies count from the surface before the step, with any arriving gas far away. An imaginary wavenumber is from DFT's curvature along a direction that the optimiser's model gave, so its size is a lower limit. Stiff vibrations are the harmonic ones above 1300 cm⁻¹, of the atoms around the reacting bonds alone. Bader's charges are left out where their basins were doubtful, and on a slab with covalent bonds between like atoms, where their signs can mislead. Löwdin's are on another scale, and are too positive by the electrons that their orbitals miss, as their mean shows. Atoms' moments are Hirshfeld's. A slab's gap and edges are those of the whole thin slab at its k-points, surface states and underside included, so they aren't the material's own. Those points omit Γ, so they can overstate even the slab's gap, and serve only to compare states. Where a molecule has no bound empty level, its LUMO is a state of its box. The dipole is the whole cell's, and is positive where its positive end is on top.", "in_order": [{"state": "the surface before the step", "is": "a minimum", "energy_eV": 0.0, "lengths_Å": {"C160–H159": 3.87, "Si11–C160": 1.89, "Si15–H159": 1.49}, "stiff_vibrations_per_cm": [1447, 1448, 2145, 2148, 2157, 3023, 3103, 3111], "bonded_neighbours_Å": {"Si11": "C160 1.89, Si27 2.36, Si23 2.36, Si12 2.41", "Si15": "H159 1.49, Si31 2.36, Si27 2.36, Si16 2.41", "H159": "Si15 1.49", "C160": "H163 1.09, H162 1.09, H161 1.09, Si11 1.89"}, "loewdin_charges_e": {"Si11": 0.37, "Si15": 0.14, "H159": -0.05, "C160": -0.72, "mean of all atoms": 0.04}, "gap_eV": {"r²SCAN+rVV10": 1.97, "HSE06-D3(BJ)": 2.43}, "band_edges_from_the_vacuum_eV": {"r²SCAN+rVV10": {"highest_filled": -5.29, "lowest_empty": -3.32}, "HSE06-D3(BJ)": {"highest_filled": -5.54, "lowest_empty": -3.11}}, "dipole_e_Å": 0.32}, {"state": "the path's start", "is": "a minimum", "energy_eV": 0.0, "lengths_Å": {"C160–H159": 3.87, "Si11–C160": 1.88, "Si15–H159": 1.49}}, {"state": "the saddle", "is": "a saddle", "energy_eV": 3.09, "lengths_Å": {"C160–H159": 1.33, "Si11–C160": 2.15, "Si15–H159": 2.01}, "angles_deg": {"Si11–C160–H159": 78, "Si15–H159–C160": 175}, "imaginary_wavenumber_per_cm": 1136, "stiff_vibrations_per_cm": [1387, 1429, 1463, 2139, 2145, 2756, 3042, 3128], "bonded_neighbours_Å": {"Si11": "C160 2.15, Si27 2.33, Si23 2.39, Si12 2.40", "Si15": "Si27 2.34, Si31 2.42, Si16 2.42", "H159": "C160 1.33", "C160": "H161 1.09, H163 1.09, H162 1.12, H159 1.33, Si11 2.15"}, "loewdin_charges_e": {"Si11": 0.31, "Si15": -0.18, "H159": 0.17, "C160": -0.69, "mean of all atoms": 0.04}, "gap_eV": {"r²SCAN+rVV10": 1.8, "HSE06-D3(BJ)": 2.21}, "dipole_e_Å": 0.45}, {"state": "the path's end", "is": "a minimum", "energy_eV": 1.98, "lengths_Å": {"C160–H159": 1.09, "Si11–C160": 3.82, "Si15–H159": 3.19}, "bonded_neighbours_Å": {"Si11": "Si27 2.34, Si23 2.34, Si12 2.40", "Si15": "Si27 2.34, Si31 2.34, Si16 2.40", "H159": "C160 1.09", "C160": "H162 1.09, H161 1.09, H163 1.09, H159 1.09"}, "loewdin_charges_e": {"Si11": 0.03, "Si15": 0.02, "H159": 0.18, "C160": -0.64, "mean of all atoms": 0.04}, "moments_muB": {"cell": 0.0, "Si15": -0.56, "Si11": 0.55}, "gap_eV": {"r²SCAN+rVV10": 1.25, "HSE06-D3(BJ)": 1.57}, "dipole_e_Å": 0.22}, {"state": "the surface after the step", "is": "a minimum", "stiff_vibrations_per_cm": [2158, 2160], "bonded_neighbours_Å": {"Si11": "Si27 2.34, Si23 2.34, Si12 2.40", "Si15": "Si27 2.34, Si31 2.34, Si16 2.40"}, "loewdin_charges_e": {"Si11": 0.03, "Si15": 0.03, "mean of all atoms": 0.04}, "moments_muB": {"cell": 0.0, "Si15": -0.57, "Si11": 0.57}, "gap_eV": {"r²SCAN+rVV10": 1.25, "HSE06-D3(BJ)": 1.57}, "band_edges_from_the_vacuum_eV": {"r²SCAN+rVV10": {"highest_filled": -5.14, "lowest_empty": -3.89}, "HSE06-D3(BJ)": {"highest_filled": -5.31, "lowest_empty": -3.74}}, "dipole_e_Å": 0.19}, {"state": "the leaving gas", "is": "a molecule of CH₄", "lengths_Å": {"C160–H159": 1.09}, "bonded_neighbours_Å": {"H159": "C160 1.09", "C160": "H162 1.09, H159 1.09, H161 1.09, H163 1.09"}, "loewdin_charges_e": {"H159": 0.21, "C160": -0.65, "mean of all atoms": 0.04}, "homo_lumo_gap_eV": {"r²SCAN+rVV10": 9.74, "HSE06-D3(BJ)": 10.18}}]}, "structures": {"about": "Positions in Å of the reacting groups and the atoms that hold them, with the vacuum along +z. The slab is periodic in its plane, so two bonded atoms may be printed a cell apart. The minima and saddles are r²SCAN+rVV10's.", "the path's start": "Si11 8.39 7.69 15.02; Si12 10.80 7.69 14.98; Si15 8.40 11.53 14.98; Si16 10.81 11.53 14.99; Si23 7.80 5.78 13.77; Si27 7.80 9.60 13.77; Si31 7.79 13.45 13.77; H159 7.87 11.53 16.38; C160 7.71 7.68 16.78; H161 6.62 7.69 16.78; H162 8.05 6.78 17.31; H163 8.06 8.55 17.34", "the saddle": "Si11 8.43 7.88 14.81; Si12 10.83 7.73 14.95; Si15 8.35 11.36 15.16; Si16 10.76 11.50 14.98; Si23 7.77 5.80 13.84; Si27 7.83 9.74 13.55; Si31 7.79 13.34 13.88; H159 8.01 9.66 16.18; C160 7.79 8.48 16.77; H161 6.73 8.67 16.97; H162 7.86 7.37 16.78; H163 8.42 8.74 17.63", "the path's end": "Si11 8.42 7.67 14.93; Si12 10.82 7.68 14.98; Si15 8.42 11.54 14.93; Si16 10.82 11.54 14.98; Si23 7.79 5.75 13.76; Si27 7.77 9.61 13.79; Si31 7.79 13.47 13.75; H159 9.36 9.81 17.43; C160 8.98 9.33 18.33; H161 7.89 9.40 18.34; H162 9.27 8.28 18.34; H163 9.39 9.83 19.20"}, "notes_on_the_results": {"doubts": ["A further relaxation, which began with an unpaired electron on each lone dangling bond, lowered the path's end by 0.23 eV in r²SCAN+rVV10, and the values use that form. The way to it wasn't calculated, and any other state with two such bonds may be too high by about as much."]}, "run_times": ["relaxations with the learned potential PET-MAD and D3(BJ) (163 atoms): 29 s on 8 vCPUs (AMD EPYC).", "search for the step's paths with the learned potential PET-MAD and D3(BJ) (163 atoms): 3,542 s on 16 vCPUs (AMD EPYC).", "r²SCAN+rVV10 relaxation in our DFT code, with the learned potential PET-MAD choosing the steps, 9 runs (158 to 165 atoms): 61 to 721 s each on 16 vCPUs (AMD EPYC, Intel Xeon).", "r²SCAN+rVV10 single point in our DFT code, with a search for lower electronic states, 12 runs (158 to 163 atoms): 162 to 654 s each on 16 vCPUs (AMD EPYC, Intel Xeon).", "r²SCAN+rVV10 search for saddles and their ends in our DFT code, with the learned potential PET-MAD choosing the steps (163 atoms): 1,541 s on 16 vCPUs (AMD EPYC).", "r²SCAN+rVV10 relaxation of a molecule in our DFT code, with the learned potential PET-MAD choosing the steps (5 atoms): 33 s on 8 vCPUs (AMD EPYC).", "r²SCAN+rVV10 single point of a molecule in our DFT code, with a search for lower electronic states (5 atoms): 26 s on 8 vCPUs (AMD EPYC).", "rev-vdW-DF2 single point of a molecule in our DFT code, with a search for lower electronic states (5 atoms): 17 s on 8 vCPUs (Intel Xeon).", "RPBE single point of a molecule in our DFT code, with a search for lower electronic states (5 atoms): 11 s on 8 vCPUs (AMD EPYC).", "HSE06-D3(BJ) single point of a molecule in our DFT code, with a search for lower electronic states (5 atoms): 20 s on 8 vCPUs (AMD EPYC).", "ωB97M-V single point of a molecule in our DFT code, with a search for lower electronic states (5 atoms): 71 s on 8 vCPUs (AMD EPYC).", "rev-vdW-DF2 single point in our DFT code, with a search for lower electronic states (163 atoms): 100 s on 16 vCPUs (AMD EPYC).", "RPBE single point in our DFT code, with a search for lower electronic states (163 atoms): 68 s on 16 vCPUs (AMD EPYC).", "HSE06-D3(BJ) single point in our DFT code, with a search for lower electronic states (163 atoms): 30 s on one H200.", "a run of our DFT code that needed more memory, 2 runs (158 to 163 atoms): 751 to 2,272 s each on 16 vCPUs (AMD EPYC).", "ωB97M-V single point in our DFT code, with a search for lower electronic states (163 atoms): 3,931 s on 32 vCPUs (Intel Xeon).", "rev-vdW-DF2 single points on 3 structures in our DFT code, with a search for lower electronic states (163 atoms): 773 s on 16 vCPUs (AMD EPYC).", "RPBE single points on 3 structures in our DFT code, with a search for lower electronic states (163 atoms): 619 s on 16 vCPUs (AMD EPYC).", "HSE06-D3(BJ) single points on 3 structures in our DFT code, with a search for lower electronic states (163 atoms): 2,424 s on 16 vCPUs (AMD EPYC).", "ωB97M-V single points on 3 structures in our DFT code, with a search for lower electronic states (163 atoms): 10,027 s on 32 vCPUs (AMD EPYC 9755).", "r²SCAN+rVV10 force constants by finite differences in our DFT code, 4 runs (158 to 163 atoms): 1,038 to 3,072 s each on 16 vCPUs (AMD EPYC).", "r²SCAN+rVV10 force constants by finite differences in our DFT code (5 atoms): 102 s on 8 vCPUs (AMD EPYC).", "single points of a molecule or a capped cluster in HSE06-D3(BJ), ωB97M-V, r²SCAN+rVV10, in a triple-zeta basis, in our DFT code, 3 runs (5 to 28 atoms): 6 to 85 s each on 8 vCPUs (AMD EPYC, Intel Xeon).", "CCSD(T) of a molecule or a capped cluster in a triple-zeta basis, with MP2 in a quadruple-zeta one, in our DFT code, 2 runs (28 atoms): 224 to 253 s each on 32 vCPUs (AMD EPYC, Intel Xeon).", "CCSD(T) of a molecule or a capped cluster in a triple-zeta basis, with MP2 in a quadruple-zeta one, in our DFT code (5 atoms): 7 s on 8 vCPUs (Intel Xeon)."]}